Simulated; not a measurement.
{"formula": "MnTe", "space_group": "P6_3/mmc", "property": "surface energy and band edges", "of": {"face": "(1 0 -1 0)", "termination": "Te, with 2 Mn at 1.19 Å beneath it as cut"}, "method": {"name": "r²SCAN+rVV10 on a slab, with HSE06 for the band edges that are marked so", "program": "dft", "known_error": "Magnets with a gap are untested, and on ten faces of other crystals ionisation energies were on average 0.8 eV too low in r²SCAN and 0.4 eV off in HSE06, and up to 1.7 and 1.1 too low."}, "notes": ["The slab was started in the crystal's magnetic order, and no other was tried at the face.", "The moments are sizes, for each element's outermost atoms, however deep those lie. Each is within a sphere whose radius is about 0.4 of its atom's shortest bond, so a change in that bond at the face changes the value by that alone.", "The cut breaks 14.8 Mn–Te (2.89 Å) bonds per nm², for the two new faces together.", "The slab's atoms weren't shaken in DFT, so any distortion that orders the orbitals at the face may have been missed. In our tests with a U on six faces whose ions have a choice of orbitals, shaking lowered two surface energies, by 12 and 23%.", "The slab is bare and stoichiometric. A learned potential (PET-OMat) chose its cut and starting positions, from which r²SCAN+rVV10 relaxed it, with its middle held. A reconstruction may have been missed.", "The remaining notes are on the crystal's structure and ground state.", "A real form can lie above another if it is made at high pressure or temperature. DFT can also misrank two forms, as r²SCAN puts rutile above anatase, and hcp Co above bcc.", "Without a U, the gap in r²SCAN+rVV10 of a compound with moments on an open d shell can be several times too narrow.", "With spin–orbit coupling a gap in r²SCAN+rVV10 is usually too narrow, so it needn't be nearer the real one than the gap without.", "r²SCAN+rVV10 can choose the wrong magnetic order, or give one to a crystal that really has none."], "structure": {"cell": {"a": 4.108, "c": 6.576}, "sites": [["Mn", "2a", 0, 0, 0], ["Te", "2c", "1/3", "2/3", 0.25]], "relaxed_in": "r²SCAN+rVV10", "starting_structure": "a measured one from the Crystallography Open Database", "slab": {"atoms": 24, "thickness_A": 21.3, "surface_cell": {"a": 4.11, "b": 6.58, "gamma": 90.0}}}, "values": {"surface_energy_J_per_m2": 0.62, "ionisation_energy_eV": 5.16, "electron_affinity_eV": 4.42, "ionisation_energy_hse06_eV": 5.54, "electron_affinity_hse06_eV": 4.22, "gap_at_face_eV": 0.74, "tensile_surface_stress_averaged_over_directions_N_per_m": 0.9, "outer_atoms_move_out_from_slab_middle_A": {"Te": 0.05}, "moment_within_spheres_of_topmost_atoms_μB": {"Mn": 4.32}, "their_moment_within_spheres_in_the_crystal_μB": {"Mn": 4.35}}, "measured": ["Measured on MnTe (P63mc): ionisation energy 5 eV (film, UPS work function plus XPS valence-band maximum)."], "ground_state": {"method": "r²SCAN+rVV10", "program": "dft", "energy_above_hull_meV_per_atom": 12, "magnetic_order": "antiferromagnetic"}, "notes_on_the_results": {"notes": ["The values leave out spin–orbit coupling, which takes the crystal's gap from 0.74 to 0.48 eV, and can move both band edges.", "The remaining notes are on the crystal's structure and ground state.", "The crystal lies 12 meV per atom above another structure of this formula, one from our own calculations in space group P4/nmm."]}, "run_times": {"this_property": ["The learned potential PET-OMat, first guess at the structure, which DFT may not use (4 atoms): 6 s on 4 vCPUs (Intel Xeon).", "The learned potential PET-OMat, screening and relaxations of candidate slabs, 3 runs (at most 96 atoms): from 18 s (1 face) to 2.0 min (13 faces) on 16 vCPUs, summing to 2.7 min.", "r²SCAN+rVV10 relaxation in a fixed cell, 7 runs (spin-polarised, cell with vacuum): from 28 s (16 atoms, 24 k-points, 5 steps) to 2.7 min (40 atoms, 12 k-points, 8 steps) on 16 vCPUs (AMD EPYC), summing to 10 min.", "r²SCAN+rVV10 single point, 10 runs (spin-polarised): from 10 s (8 atoms, 168 k-points) to 3.7 min (56 atoms, 56 k-points, cell with vacuum) on 16 vCPUs (AMD EPYC), summing to 11 min.", "r²SCAN+rVV10 single point, 2 runs (spin-polarised): 17 s (4 atoms, 350 k-points) and 26 s (16 atoms, 12 k-points, cell with vacuum) on 4 vCPUs (AMD EPYC).", "HSE06 single point with band energies (4 atoms, 100 k-points, bands at 5 k-points, spin-polarised): 18 s on 16 vCPUs (AMD EPYC).", "r²SCAN+rVV10 single point with band energies, 2 runs (4 atoms, bands at 1 k-point, spin-polarised): 7 s (100 k-points) and 9 s (245 k-points) on 4 vCPUs (AMD EPYC).", "r²SCAN+rVV10 single point with band energies, 2 runs (bands at 26 k-points, spin-polarised, cell with vacuum): 53 s (24 atoms, 35 k-points) and 2.1 min (32 atoms, 28 k-points) on 16 vCPUs (AMD EPYC).", "HSE06 single point (40 atoms, 10 k-points, spin-polarised, cell with vacuum): 1.8 h on 32 vCPUs (AMD EPYC).", "HSE06 single point, 2 runs (12 k-points, spin-polarised, cell with vacuum): 14 min (16 atoms) and 35 min (24 atoms) on 16 vCPUs (AMD EPYC).", "Together these used 77 vCPU-hours.", "These runs were for 3 cuts of its faces together."]}}